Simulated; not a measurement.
{"formula": "V2MoO8", "space_group": "Cm", "property": "refractive index and optical absorption", "method": {"name": "r²SCAN+rVV10 by independent particles, moved to HSE06's gap, without excitons, local fields, phonons or spin–orbit coupling", "program": "dft", "known_error": "In our tests on 54 crystals with direct gaps over 1.2 eV, it missed the refractive index measured below the gap by 3% on average, while Abbe numbers were about a quarter too high, and absorption near the edge was often only half the measured."}, "notes": ["The onsets share the error of HSE06's gap. In our tests on 25 oxides of early transition metals to which it gave 2 to 4 eV, HSE06 missed the measured gap, mostly an edge of absorption, by 0.4 eV on average, and was usually too wide.", "Coordinates of k are in the reciprocal axes of the conventional cell.", "The remaining notes are on the crystal's structure and ground state.", "The gap in r²SCAN+rVV10 is typically 20 to 30% too narrow, by our tests."], "structure": {"cell": {"a": 18.887, "b": 3.633, "c": 4.149, "beta": 89.89}, "sites": [["V", "2a", 0, 0, 0], ["V", "2a", 0.3788, 0, 0.7864], ["Mo", "2a", 0.1889, 0, 0.8064], ["O", "2a", 0.0019, 0, 0.3804], ["O", "2a", 0.0907, 0, 0.891], ["O", "2a", 0.1891, 0, 0.3983], ["O", "2a", 0.2881, 0, 0.8865], ["O", "2a", 0.3781, 0, 0.4059], ["O", "2a", 0.4812, 0, 0.9015], ["O", "2a", 0.6897, 0, 0.9081], ["O", "2a", 0.8983, 0, 0.8864]], "relaxed_in": "r²SCAN+rVV10", "starting_structure": "a calculated one from the Alexandria database"}, "values": {"refractive_index_at_long_wavelengths": 2.36, "electronic_permittivity": 5.57, "refractive_index_at_589_nm": 2.52, "refractive_index_at_589_nm_by_polarisation": {"at 10° from c": 2.38, "along b": 2.54, "at 10° from a": 2.63}, "birefringence_at_long_wavelengths": 0.156, "birefringence_at_589_nm": 0.251, "abbe_number": null, "onset_of_direct_absorption_at_1_per_μm_eV": 2.81, "onset_above_band_gap_eV": 0.53, "onset_of_direct_absorption_at_10_per_μm_eV": 3.31, "direct_absorption_at_589_nm_per_μm": 0, "efficiency_of_an_ideal_solar_cell_0.5_μm_thick_by_direct_absorption_percent": 6.2}, "ground_state": {"method": "r²SCAN+rVV10", "program": "dft", "energy_above_hull_meV_per_atom": 27, "magnetic_order": "none"}, "notes_on_the_results": {"notes": ["Every transition is moved up by 0.98 eV, which makes the least direct gap 2.65 eV, as in HSE06. The band gap in HSE06 is 2.29 eV, and without phonons nothing is absorbed between the two.", "The transition across r²SCAN+rVV10's least direct gap, at the zone-boundary point k = (1, 0, 0.5), is forbidden or nearly so: its Kane energy 2|p|²/m is under 0.01 eV. The first transition at that point whose mean Kane energy is 1 eV or more lies 1.43 eV higher.", "Some polarisation reaches 1 per μm at 2.68 eV, and at 3.65 eV all of them do, a spread of 0.97 eV. The first polarisation lies along b and the last along c, 90° apart.", "Up to 10 eV, the mean ε₂, smoothed, has peaks of 6.2 at 4.0 eV, 8.3 at 5.3 eV, 7.9 at 5.8 eV and 5.6 at 6.8 eV.", "The mean index rises by 0.1567 from 656 to 486 nm, for an Abbe number of 9.7, which doesn't count, since the crystal absorbs at or near those wavelengths.", "Sunlight (AM1.5G) offers 9.2 mA/cm² above the band gap of 2.29 eV, of which a film 500 nm thick on a mirror, with no reflection at its front, absorbs 3.4 by direct transitions. With only the radiative loss of a perfect absorber with that gap, a film's efficiency would be 6.2%. With so indirect a gap a real film also absorbs with a phonon's help, as silicon does, and could be far more efficient."]}, "run_times": {"this_property": ["HSE06 single point with band energies (11 atoms, 100 k-points, bands at 6 k-points): 30 s on 16 vCPUs (AMD EPYC).", "r²SCAN+rVV10 single point with independent-particle optics, 2 runs (11 atoms, 144 k-points): 45 s (1 k-point for the optics, 31 empty bands) and 4.2 min (47 empty bands) on 4 vCPUs (AMD EPYC).", "Together these used 28 vCPU-minutes."]}}